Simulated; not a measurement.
{"property": "cleavage", "host": "ZrN", "host_structure": "rock-salt", "plane": "(1 0 0)", "series": ["The cleavage of rock-salt ZrN", "The cleavage of rock-salt crystals on (1 0 0)"], "definition": "The work of separation is the energy to part the crystal at a cut, per unit area, and so is the sum of the two new faces' energies. The rigid one moves the two sides apart with no atom relaxed, and the traction is its slope with the opening. The cut is the one with the lowest relaxed work that was found in the plane's own cell, and the lowest work also counts any wider cell that was searched. Griffith's toughness is the stress intensity at which a sharp mode-I crack on this plane releases the lowest work, by anisotropic elasticity in plane strain. It is given as a range over the directions of the crack's front. It leaves out lattice trapping and plastic flow, so a ductile metal's real toughness is far higher. The z axis is the plane's normal, so a slab's upper face is (1 0 0).", "method": "r²SCAN in VASP 6.6.1 (a patched build), on 14 atoms that are 16.1 Å thick, in a cell of 3.24 × 3.24 Å, with about 12.5 Å of vacuum once they're apart. The learned potential PET-MAD ranked 2 cuts of the plane's own cell, and searched the lowest for other forms, in 34 relaxations from shakes and bursts of heat. It searched 2 doubled cells and the 2×2 one likewise, for reconstructions and stepped cuts, in 407 more. r²SCAN then relaxed the starts that are listed, and every value and structure here is DFT's. No atom was added or removed, and a reconstruction of a longer period would be missed. Forms in which N or O pairs as in a molecule were left out, where there was any other. Proposed forms in which a layer peels off were left out, since in a metastable crystal they begin another phase. So were clean faces on which the search's heat or hard shakes had put an atom on another element's site, or sunk one metal below another, which takes diffusion. The slab's middle, with 2 of its atoms, was held as in the crystal. The rest was relaxed on 81 k-points, and the energy is on 225 k-points, with Methfessel–Paxton smearing of 0.2 eV and, where its faces differ, a dipole correction. A relaxation had that only if the slab has a gap and its two vacuum levels differ by over 1 eV. The closed cell has the same points in the plane, and its cut was opened by lengthening its third vector, with fewer points along that as it opens, which can move the curve's tail by up to 3% of the work. All values are from plane waves to 600 eV and the PAW datasets Zr_sv_GW and N_GW_new. Stresses were corrected for the basis's Pulay stress. Moments, parallel on each face, were tried on any d elements among the atoms that lose bonds, and then also on any C or N that loses about three or more. A magnetic state is given if it's over 4 meV lower, so where moments are just setting in, a traction can be too high by a few per cent of the peak. PBEsol, RPBE and r²SCAN+rVV10 repeated the key energies, and the traction at r²SCAN's peak, as single points on its structures, strained to their own lattices, but for r²SCAN+rVV10, which is on r²SCAN's. The other functionals had the starting moments of r²SCAN's magnetic states, and tried no others. Bader's charges are from critic2. Neighbours are listed out to 2.80 Å, or to 1.22 times the nearest one's distance if that is more, and gaps are those on the k-mesh. There is no spin–orbit coupling, zero-point motion or temperature.", "known_errors": "The main method missed its check against published measurements, most of them taken from abstracts or at second hand: Griffith's toughness was off by 64% (1.3 MPa√m) at the median of 12 measured planes of metallic crystals, and too low in 9, as plastic flow adds to the real one, and the order was right in 60% of the pairs whose measurements differ by over 30%. The plane of lowest toughness was one that is seen to cleave most readily in 36 of 47 crystals. In a sample of planes, a finer k-mesh or a thicker slab moved the work by under 1%, but by 3% where a face reconstructs deeply. Single points in a second code, our DFT code, on the same structures gave most works within 2%, and all within about 4%. With dispersion a slab still attracts its images: twice the vacuum raised such functionals' works by up to 0.013 J/m², which is 3% of a layered crystal's. A harder search of the wider cells was then added wherever a wider form competes, except in metallic elements, but such a plane may have a still lower one. The traction is that of the cut of the lowest rigid work, and on the learned potential another cut's peak is over 10% lower in 4% of planes.", "rigid_work_of_separation_J_per_m2": {"r2SCAN": 3.61, "PBEsol": 3.72, "RPBE": 2.88, "r2SCAN+rVV10": 4.16}, "relaxed_work_of_separation_J_per_m2": {"r2SCAN": 3.18, "PBEsol": 3.26, "RPBE": 2.41, "r2SCAN+rVV10": 3.74}, "agreement_on_the_lowest_work": "The methods span 1.33 J/m², or 42% of their mean size.", "peak_traction_GPa": {"r2SCAN": 29.4, "PBEsol": 30.9, "RPBE": 25.2, "r2SCAN+rVV10": 31.0}, "agreement_on_the_traction": "The methods span 5.8 GPa, or 20% of their mean size.", "opening_at_the_peak_r2SCAN_ang": 0.45, "Griffith_toughness_r2SCAN_MPa_sqrt_m": [1.17, 1.17], "stiffness_along_the_normal_r2SCAN_GPa": 541, "cut": {"bonds_broken_in_the_cell": "2 Zr–N of 2.29 Å", "outermost_atoms": "1 Zr + 1 N on both faces", "gap_between_its_atomic_planes_ang": 2.29, "bonds_broken_per_nm2": 19.0, "rigid_work_per_broken_bond_r2SCAN_eV": 1.19}, "perfect_crystal_r2SCAN": {"space_group": "Fm-3m (225)", "conventional_cell_to_which_the_indices_refer": {"a_ang": 4.586}, "atoms": [{"element": "Zr", "neighbours_ang": "6 N at 2.293", "bader_charge_e": 1.97}, {"element": "N", "neighbours_ang": "6 Zr at 2.293", "bader_charge_e": -1.97}]}, "rigid_opening_r2SCAN": {"columns": ["opening_ang", "energy_J_per_m2", "traction_GPa"], "rows": ["0 | 0.0 | -0.19", "0.15 | 0.164 | 19.7", "0.3 | 0.529 | 27.8", "0.45 | 0.964 | 29.4", "0.6 | 1.394 | 27.7", "0.8 | 1.904 | 23.3", "1.05 | 2.419 | 17.0", "1.4 | 2.845 | 8.2", "1.9 | 3.103 | 3.37", "2.6 | 3.273 | 1.86", "3.6 | 3.422 | 1.2", "apart | 3.613 | –"]}, "starts_on_the_coarser_mesh_r2SCAN": [{"start": "the rigid cut", "work_J_per_m2": 3.18, "ended": "as the one given"}, {"start": "a shake of the best", "work_J_per_m2": 3.18}], "relaxed_slab_r2SCAN": {"work_function_eV": 2.09, "outermost_atoms_of_either_face": [{"element": "N", "depth_ang": 0.0, "moved_outwards_ang": 0.04, "moved_sideways_ang": 0.0, "neighbours_ang": "4 Zr at 2.299, 1 Zr at 2.361", "bader_charge_e": -1.91}, {"element": "Zr", "depth_ang": 0.17, "moved_outwards_ang": -0.12, "moved_sideways_ang": 0.0, "neighbours_ang": "1 N at 2.152, 4 N at 2.299", "bader_charge_e": 2.0}, {"element": "N", "depth_ang": 2.32, "moved_outwards_ang": 0.02, "moved_sideways_ang": 0.0, "neighbours_ang": "1 Zr at 2.152, 5 Zr at 2.293", "bader_charge_e": -1.97}, {"element": "Zr", "depth_ang": 2.36, "moved_outwards_ang": -0.03, "moved_sideways_ang": 0.0, "neighbours_ang": "5 N at 2.293, 1 N at 2.361", "bader_charge_e": 1.88}], "structure": {"cell_ang": [[3.243, 0.0, 0.0], [0.0, 3.243, 0.0], [0.0, 0.0, 26.3]], "atoms_ang": ["Zr 3.243 3.243 6.374", "N -1.621 1.621 6.208", "Zr 4.864 4.864 8.570", "N 0.000 3.243 8.526", "Zr 6.486 6.486 10.819", "N 1.621 4.864 10.863", "Zr 8.107 8.107 13.129", "N 3.243 6.486 13.129", "Zr 9.728 9.728 15.439", "N 4.864 8.107 15.395", "Zr 11.350 11.350 17.688", "N 6.486 9.728 17.732", "Zr 12.971 12.971 19.884", "N 8.107 11.350 20.050"]}}, "run_times": ["r²SCAN relaxation of the crystal, in VASP (2 atoms): 193 s on 16 vCPUs (AMD EPYC).", "a search of cuts and their faces on the learned potential PET-MAD (14 atoms): 94 s on 16 vCPUs (AMD EPYC).", "r²SCAN relaxation of a slab, in VASP (14 atoms): 603 s on 16 vCPUs (AMD EPYC).", "r²SCAN trial of moments, in VASP (14 atoms): 318 s on 16 vCPUs (Intel Xeon).", "r²SCAN relaxation of a slab, from a shake, in VASP (14 atoms): 1,116 s on 16 vCPUs (AMD EPYC).", "r²SCAN single point of the closed cell, in VASP (14 atoms): 376 s on 16 vCPUs (AMD EPYC).", "r²SCAN single point of a slab, in VASP, 2 runs (14 atoms): 402 to 851 s each on 16 vCPUs (AMD EPYC).", "r²SCAN single point of a partly opened cut, in VASP, 10 runs (14 atoms): 205 to 363 s each on 16 vCPUs (AMD EPYC, Intel Xeon).", "PBEsol relaxation of the crystal, in VASP (2 atoms): 30 s on 16 vCPUs (AMD EPYC).", "PBEsol single point of the closed cell, in VASP (14 atoms): 132 s on 16 vCPUs (Intel Xeon).", "PBEsol single point of a slab, in VASP, 2 runs (14 atoms): 191 to 198 s each on 16 vCPUs (AMD EPYC).", "PBEsol single point of a partly opened cut, in VASP (14 atoms): 190 s on 16 vCPUs (AMD EPYC).", "RPBE relaxation of the crystal, in VASP (2 atoms): 33 s on 16 vCPUs (AMD EPYC).", "RPBE single point of the closed cell, in VASP (14 atoms): 126 s on 16 vCPUs (AMD EPYC).", "RPBE single point of a slab, in VASP, 2 runs (14 atoms): 163 to 183 s each on 16 vCPUs (AMD EPYC, Intel Xeon).", "RPBE single point of a partly opened cut, in VASP (14 atoms): 191 s on 16 vCPUs (AMD EPYC).", "r²SCAN+rVV10 single point of the closed cell, in VASP (14 atoms): 359 s on 16 vCPUs (Intel Xeon).", "r²SCAN+rVV10 single point of a slab, in VASP, 2 runs (14 atoms): 255 to 391 s each on 16 vCPUs (AMD EPYC, Intel Xeon).", "r²SCAN+rVV10 single point of a partly opened cut, in VASP (14 atoms): 305 s on 16 vCPUs (Intel Xeon).", "a search of faces in a wider cell on the learned potential PET-MAD, 3 runs (28 to 56 atoms): 183 to 773 s each on 16 vCPUs (AMD EPYC, Intel Xeon).", "r²SCAN phonons and stiffness of the unstrained crystal, in VASP (32 atoms): 1,596 s on 32 vCPUs (AMD EPYC)."]}